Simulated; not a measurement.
{"formula": "YCo3Ga2", "space_group": "Cmmm", "property": "electric field gradients and quadrupole couplings", "method": {"name": "r²SCAN", "program": "dft", "known_error": "In our tests on 74 crystals, none a known magnet or with a U, 83 quadrupole couplings lay typically 10% from the measured ones, but small ones can be far off, and in four salts with nearly degenerate d orbitals Fe's Mössbauer splittings were mostly 1.6 to 3 times too large."}, "notes": ["The gradients are for atoms at rest. Vzz is the tensor's principal value of largest size. A coupling is the size of eQVzz/h, for the isotope's tabulated quadrupole moment Q (Stone, IAEA, INDC(NDS)-0833, 2021). A site's number counts its element's sites in the structure's order.", "The gradients are those of the magnetic state, whose order, uneven filling of the orbitals or slight distortion can give a site a gradient or an asymmetry that the structure's symmetry forbids. Where it makes a site's atoms differ, the largest is given. An NQR line leaves out the hyperfine field of that order, which would split it.", "The remaining notes are on the crystal's structure and ground state.", "r²SCAN puts the magnetic metals Cr, Fe and Co too low in energy beside many of their compounds, so one that has been made can seem unstable, most of all where that element is among its competing phases.", "r²SCAN can give a metal moments that are too large, or that the real one lacks, and can choose the wrong order."], "caution": "Some of these results are doubtful; see the notes after them.", "values": {"sites": {"Y": {"Vzz_1e21_V_per_m2": 1.5, "asymmetry": 0.56}, "Co1": {"Vzz_1e21_V_per_m2": 2.16, "asymmetry": 0.07, "isotope": "59Co", "quadrupole_coupling_size_MHz": 22.0, "highest_NQR_line_MHz": 4.71}, "Co2": {"Vzz_1e21_V_per_m2": -5.12, "asymmetry": 0.33, "isotope": "59Co", "quadrupole_coupling_size_MHz": 52.0, "highest_NQR_line_MHz": 11.0}, "Ga": {"Vzz_1e21_V_per_m2": -8.26, "asymmetry": 0.22, "Vzz_axis": "along c", "isotope": "69Ga", "quadrupole_coupling_size_MHz": 34.1, "highest_NQR_line_MHz": 17.2}}}, "structure": {"cell": {"a": 5.06, "b": 9.373, "c": 3.79}, "sites": [["Y", "2a", 0, 0, 0], ["Co", "2c", 0.5, 0, 0.5], ["Co", "4f", 0.25, 0.25, 0.5], ["Ga", "4i", 0, 0.3365, 0]], "relaxed_in": "r²SCAN", "starting_structure": "a calculated one from the Alexandria database"}, "ground_state": {"method": "r²SCAN", "program": "dft", "energy_above_hull_meV_per_atom": 94, "magnetic_order": "antiferromagnetic"}, "notes_on_the_results": {"notes": ["By Löwdin's projections, Ga's p orbital along the axis of Vzz holds 0.97 electrons, and the two across it 0.83 each on average. These counts move charge from anions to cations, so they compare only between sites with like neighbours, and to about 0.03 electron. In our tests an imbalance of under 0.2 electron followed the gradient poorly.", "At Y, Co1 and Co2, a coarser mesh of k-points may change the gradient by up to a quarter, or by 0.04 × 10²¹ V/m² where it is small.", "The remaining notes are on the crystal's structure and ground state.", "The crystal's relaxation began in space group P6/mmm with 6 atoms in the primitive cell, and didn't keep that symmetry.", "Another structure of this formula, one built by analogy with a form of TbCo₃Ga₂, in space group P-62m, lies 40 meV per atom below the crystal.", "Another structure of this formula, a measured one (COD 1524384) in space group P6/mmm, lies 19 meV per atom below the crystal.", "Against the structure on which the magnetic orders were first compared, the lowest one's relaxation strains the crystal by up to 3.8%."]}, "run_times": {"this_property": ["r²SCAN single point with electric field gradients, 2 runs (12 atoms, spin-polarised): 20 s (480 k-points) and 46 s (1,120 k-points) on 16 vCPUs (AMD EPYC).", "r²SCAN single point (12 atoms, 480 k-points, spin-polarised): 40 s on 16 vCPUs (Intel Xeon).", "Together these used 28 vCPU-minutes."]}}